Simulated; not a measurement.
{"formula": "CsTlNiF6", "space_group": "Imma", "property": "relaxed structure and formation energy", "method": {"name": "r²SCAN+U (U = 2.4 eV on Ni)", "program": "our DFT code", "known_error": "On oxides and halides with a U in our tests, it missed measured formation enthalpies by 0.03 eV per atom and volumes by 1% on average. Its competing phases and elements may have used any of our builds. Put on one zero, their energies agreed within 0.13 meV per atom in nine of ten, but about one magnetic run in fifty ended in another state."}, "notes": ["A learned potential took the relaxation's first steps, and DFT finished it. No distortion of lower symmetry was looked for, except any that an order of spins or orbitals brings, so the crystal may be unstable against one.", "The values with spin–orbit coupling rest on a further run, with no atom moved and the spins started along c. All the others leave it out. In our tests on six compounds, our DFT code and VASP differed by 0.01 eV per atom on average in the coupling's effect on the formation energy.", "The hull is built from a list of measured and predicted phases of these elements, in the same method. Most of those were relaxed by a learned potential and then loosely by DFT, which in a few left the potential's cell as it was.", "The energies of the metals with a U, and of O₂, F₂ and Cl₂, each have a shift that is fitted to measured formation enthalpies.", "In our tests on fluorides of Cr and Co, the method favoured the metal's higher valence by about 0.2 eV per metal atom, which bears on the energy above the hull.", "A label such as F1 counts that element's sites, in the structure's order.", "The formation energy is relative to bcc Cs, hcp Tl, Ni's fitted energy and F₂'s fitted energy.", "Our list of phases has no other structure of this formula, so none was compared.", "In our tests on five chlorides and bromides, the gap in r²SCAN with a U was up to 1.5 eV too narrow. We have tested no fluoride, whose gap may be several eV too narrow.", "r²SCAN+U can choose the wrong magnetic order, or give one to a crystal that really has none."], "structure": {"cell": {"a": 7.554, "b": 7.913, "c": 10.618}, "sites": [["Cs", "4e", 0, 0.25, 0.5864], ["Tl", "4a", 0, 0, 0], ["Ni", "4c", 0.25, 0.25, 0.25], ["F", "4e", 0, 0.25, 0.2955], ["F", "4e", 0, 0.25, 0.9039], ["F", "16j", 0.2185, 0.0681, 0.1189]], "relaxed_in": "r²SCAN+U (U = 2.4 eV on Ni)", "before_relaxation": {"source": "a calculated one from the Alexandria database", "space_group": "Imma", "cell": {"a": 7.623, "b": 8.018, "c": 10.77}, "sites": [["Cs", "4e", 0, 0.25, 0.5908], ["Tl", "4a", 0, 0, 0], ["Ni", "4c", 0.25, 0.25, 0.25], ["F", "4e", 0, 0.25, 0.2965], ["F", "4e", 0, 0.25, 0.9029], ["F", "16j", 0.2189, 0.0673, 0.1194]]}}, "values": {"formation_energy_eV_per_atom": -2.379, "energy_above_hull_meV_per_atom": 5, "band_gap_eV": 2.21, "gap_is_direct": false, "least_direct_gap_eV": 2.23, "density_g_per_cm3": 5.34, "volume_Å3_per_atom": 17.63, "magnetic_order": "antiferromagnetic", "kind_of_order_is_decided_in_this_method": true, "net_moment_μB_per_formula_unit": 0.0, "formation_energy_with_spin_orbit_eV_per_atom": -2.365, "band_gap_with_spin_orbit_eV": 2.18, "dimensions_of_bonding": 3, "is_polar": false, "nearest_neighbours_Å": {"Ni–F": 1.95, "Tl–F": 2.15, "Cs–F": 3.09}, "neighbours": {"Cs": "12 F (10 at 3.09 to 3.37 and 2 at 3.78 Å) [2 more F at 4.15 Å]", "Tl": "6 F (4 at 2.15 and 2 at 2.23 Å) [TlF₆ octahedron, angles 79 to 101°]", "Ni": "6 F (2 at 1.95 and 4 at 2.02 Å) [NiF₆ octahedron, angles 87 to 93°]", "F1": "2 Ni at 1.95 Å (151° apart) and 1 Cs at 3.09 Å", "F2": "2 Tl at 2.23 Å (125° apart) and 3 Cs (1 at 3.37 and 2 at 3.78 Å)", "F3": "1 Ni at 2.02 Å, 1 Tl at 2.15 Å (Ni–F–Tl 133°) and 2 Cs at 3.31 and 3.37 Å"}, "shortest_distances_of_other_pairs_Å": {"Ni–Ni": 3.78, "Tl–Ni": 3.81, "Tl–Tl": 3.96}, "lowest_mixture_of_other_formulas": [{"formula": "CsTlF4", "space_group": "Pbcm", "share_of_atoms": 0.667, "formation_energy_eV_per_atom": -2.422, "structure_is_from": "the Materials Project"}, {"formula": "NiF2", "space_group": "P4_2/mnm", "share_of_atoms": 0.333, "formation_energy_eV_per_atom": -2.309, "structure_is_from": "the Materials Project"}], "energy_above_that_mixture_meV_per_atom": 5}, "notes_on_the_results": {"notes": ["Through its 6 F, Tl shares corners with 2 Tl (Tl–F–Tl 125°) and 4 Ni. Through its 6 F, Ni shares corners with 4 Tl and 2 Ni (Ni–F–Ni 151°). That count leaves out Cs.", "The relaxed crystal is itself among the listed phases, one from Alexandria.", "Occupations of the d shells' natural orbitals, out of 1 for each spin, with U = 2.4 eV on Ni: Ni, majority 1.00 × 3, 0.99 × 2 and minority 1.00 × 3, 0.11, 0.09.", "The band gap is indirect, from a point near k = (0, 0.56, 0) to Γ. The least direct gap lies at Γ. Here k is in the reciprocal axes of the conventional cell."]}, "run_times": {"relaxation_and_ground_state": ["The learned potential PET-OMat, first guess at the structure, which DFT may not use (18 atoms): 7 s on 4 vCPUs (Intel Xeon).", "Our DFT code, r²SCAN+U single point, 13 runs: from 6 s (18 atoms, 3×3×3 k-mesh, light settings) to 83 s (18 atoms, 5×5×5 k-mesh, spin-polarised) on 4 vCPUs, summing to 6.0 min.", "Our DFT code, r²SCAN+U relaxation (18 atoms, 3×3×3 k-mesh, spin-polarised, 5 steps): 42 s on 4 vCPUs (Intel Xeon Platinum 8124M).", "Our DFT code, r²SCAN+U single point with band energies (18 atoms, 5×5×5 k-mesh, bands at 78 k-points, spin-polarised): 3 s on one H100 GPU.", "Our DFT code, r²SCAN+U single point with band energies, 2 runs (18 atoms, spin-polarised): 14 s (3×3×3 k-mesh, bands at 13 k-points) and 1.9 min (5×5×5 k-mesh, bands at 14 k-points) on 4 vCPUs.", "Our DFT code, r²SCAN+U+SOC single point with band energies (18 atoms, 3×3×3 k-mesh, bands at 13 k-points): 57 s on 4 vCPUs (Intel Xeon 6975P-C).", "Together these used 39 vCPU-minutes and 3 s of an H100."]}}